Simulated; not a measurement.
{"formula": "CuOsF6", "space_group": "P-31c", "property": "orbital make-up of the electronic states", "method": {"name": "r²SCAN+U (U = 3 eV on Cu), with Löwdin's projections of the states", "program": "our DFT code", "known_error": "In our tests on eleven compounds of Cr to Ni, VASP's U, which acts on other orbitals than our DFT code's, gave the d states 1 to 9 points more of the valence edge, in one made the lowest empty state another band's, and moved the d states' centre up by up to 0.4 eV and the anion's p down by up to 0.6 in the five where those were compared, while another choice of orbitals often changes a share by 10 to 60% of itself."}, "notes": ["Our DFT code projects the states on free atoms' orbitals, made orthogonal by Löwdin's method, and our own script averages over energy, so counts and shares are approximate.", "A shell's centre is the mean energy of the middle 80% of its filled states, over all its element's atoms, and its marks are the means around their 10% and 90% points. Its count includes its share of the bonds, so a formally empty shell has one too.", "What a shell has below the lowest energy that is counted, as in the 2s bands of N, O and F, is left out, so its count can be short.", "Energies are from the valence-band top, and states are counted down to −12 eV. A shell may have gaps between its marks, so its centre is a mean and needn't be a level. Weight in a distant band can pull a mark far out, and the centre too.", "The U lowers the filled states of the shell that it acts on and raises the empty ones, so these figures depend on its size.", "The shares of the highest filled and the lowest empty state are means over any states that are degenerate with them. Those within 0.3 eV can differ, since a flatter band nearby can outweigh that state.", "The rest of the states lies in shells that aren't named, such as most elements' outer s, or in no orbital, as between the atoms. Most metals' empty p shells aren't projected on, so their neighbours' counts and shares take in part of that weight.", "These states are calculated without spin–orbit coupling, which would split Os 5d, and could mix or swap the make-up of the band edges.", "The remaining notes are on the crystal's structure and ground state.", "The ground state's two gaps alone don't show whether spin–orbit coupling has inverted the bands.", "With spin–orbit coupling a gap in r²SCAN+U is usually too narrow, unless the bands are inverted, so it needn't be nearer the real one than the gap without.", "The magnetic orders were compared without spin–orbit coupling, which is strong on Os, and can change which is lowest.", "r²SCAN+U can choose the wrong magnetic order, or give one to a crystal that really has none."], "caution": "The crystal's structure or ground state is in some doubt; see the notes after the results.", "structure": {"cell": {"a": 4.999, "c": 9.574}, "sites": [["Cu", "2c", "1/3", "2/3", 0.25], ["Os", "2b", 0, 0, 0], ["F", "12i", 0.0054, 0.3117, 0.1164]], "relaxed_in": "r²SCAN+U (U = 3 eV on Cu)", "starting_structure": "a calculated one from the Alexandria database"}, "values": {"filled_shells": {"Cu 3d": {"electrons_per_atom": 9.7, "centre_eV": -1.09, "lower_mark_eV": -2.7, "upper_mark_eV": -0.3}, "Os 5d": {"electrons_per_atom": 5.1, "centre_eV": -5.29, "lower_mark_eV": -8.5, "upper_mark_eV": -1.1}, "F 2p": {"electrons_per_atom": 5.5, "centre_eV": -5.72, "lower_mark_eV": -8.0, "upper_mark_eV": -3.9}}, "shares_within_0.3_eV_of_the_valence_band_top_percent": {"Cu 3d": 82, "F 2p": 9, "Os 5d": 6, "the rest": 2}, "shares_within_0.3_eV_of_the_conduction_band_bottom_percent": {"Os 5d": 67, "F 2p": 25, "Cu 3d": 5, "the rest": 2}, "shares_of_the_highest_filled_state_percent": {"Cu 3d": 87, "F 2p": 11, "the rest": 1}, "shares_of_the_lowest_empty_state_percent": {"Os 5d": 72, "F 2p": 21, "Cu 3d": 1, "the rest": 5}, "other_spins_edge_below_the_valence_band_top_eV": 0.62, "other_spins_edge_above_the_conduction_band_bottom_eV": 2.29, "top_and_bottom_have_opposite_spins": false}, "ground_state": {"method": "r²SCAN+U", "program": "our DFT code", "energy_above_hull_meV_per_atom": 29, "magnetic_order": "ferromagnetic"}, "notes_on_the_results": {"notes": ["The remaining notes are on the crystal's structure and ground state.", "Another structure of this formula, one from Alexandria in space group P-1, lies 5 meV per atom below the crystal.", "The electrons with a U may settle in several states, and this is the lowest that a search found in this cell.", "The crystal has moments on Os, which has no U, and in our tests on such compounds the gap in r²SCAN+U was typically a third of HSE06's."]}, "run_times": {"this_property": ["Our DFT code, r²SCAN+U single point with density of states (16 atoms, 147 k-points, 1,014-point k-mesh for the density of states, spin-polarised): 34 s on 16 vCPUs (AMD EPYC)."]}}